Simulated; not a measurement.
{"formula": "La6Bi5Te", "space_group": "C2/m", "property": "Bader charges", "method": {"name": "r²SCAN+rVV10, with Bader's analysis of the density", "program": "our DFT code", "known_error": "In our tests on over 100 crystals, our DFT code's and VASP's mean charges of an element differed by 0.01 e in the median, and by about 0.3 e at most, in perchlorates, where our DFT code's match a calculation with all the electrons."}, "notes": ["A Bader charge is not an oxidation state: in a salt it's usually smaller, and in an alloy it also counts how the atoms share the space.", "Our own script averages the atoms' charges, and gives any maximum of the density on a bond between two like atoms of a non-metal or metalloid to those atoms.", "Electrons between the atoms, as in an electride, count as an atom's unless the density has a maximum there.", "The values leave out spin–orbit coupling."], "values": {"mean_charges_e": {"La": 1.55, "Bi": -1.59, "Te": -1.37}, "mean_basin_volumes_Å3": {"La": 25.1, "Bi": 47.1, "Te": 44.8}}, "structure": {"cell": {"a": 8.082, "b": 13.997, "c": 8.082, "beta": 109.48}, "sites": [["La", "4i", 0.2484, 0, 0.7515], ["La", "8j", 0.2485, 0.1677, 0.2486], ["Bi", "2a", 0, 0, 0], ["Bi", "4g", 0, 0.334, 0], ["Bi", "4h", 0, 0.1669, 0.5], ["Te", "2d", 0, 0.5, 0.5]], "relaxed_in": "r²SCAN+rVV10", "starting_structure": "a calculated one from the Alexandria database"}, "ground_state": {"method": "r²SCAN+rVV10", "program": "our DFT code", "energy_above_hull_meV_per_atom": 0, "magnetic_order": "none"}, "run_times": {"this_property": ["Our DFT code, r²SCAN+rVV10 single point with Bader charges (12 atoms, 6×6×6 k-mesh): 36 s on 16 vCPUs (AMD EPYC)."]}}